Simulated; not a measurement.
{"material": "amorphous As₁₉Se₈₁", "family": "infrared chalcogenide glasses", "design": {"base": "Se", "second": "As", "second_percent": 19, "third": null, "third_percent": 0, "fourth": null, "fourth_percent": 0}, "nominal_atomic_percent": {"As": 19.0, "Se": 81.0}, "method": "One cell of this glass, which learned potentials quenched from the melt and DFT then relaxed. One cell's values scatter about the glass's. The melts were cooled under a load, which was chosen to bring six trial glasses near their measured densities. So fast a quench leaves more disorder than a real glass has, and the composition may really crystallise or unmix. VASP then calculated the cells in r²SCAN+rVV10 at one k-point, without spin. A cell counts as relaxed if no force is over 0.15 eV/Å. A learned potential proposes how the ions follow a strain or a field, and directions in which it slides are pinned. That can leave one cell's modulus a fifth too high. The moduli are Voigt's averages, an upper bound. Neighbours are counted within 0.4 Å of the sum of their covalent radii but not across four-membered rings, and their means are over the atoms. The mean bond length averages each kind of bond's median. The formation energy is from the elements' crystals and molecules, whose runs had their own cutoff and k-meshes, with no correction. The electrons' responses are plain r²SCAN's. The spectrum is of independent electrons on a finer mesh, with the empty bands raised by HSE06's shift. Tauc's line is fitted where α is 100,000 to 400,000 per cm. The index is at 1550 nm, from that spectrum alone. The index leaves out the defects' absorption, below the Tauc gap or under 0.25 eV in r²SCAN. A nearly gapless cell's index can be a fifth from the others'.", "check_against_measurements": {"summary": "Against measurements on chalcogenide films and glasses, this method's mean error, and its root-mean-square error in a change, were: density 3% low and 4% (32 cases, and 1 with no value); Young's modulus 14% low and 20% (32 cases); index 7% high and 11% (18 cases); dielectric constant κ 4% high and 24% (8 cases, and 2 with no value); Tauc gap 22% low and 29% (27 cases). Over amorphous materials of all sorts, they were 1% high and 2% for 50 bond lengths, and 1% high and 13% for 53 coordination numbers. Between like materials the Tauc gap did no better than predicting no change. There were too few cases to judge dielectric constant κ. No formation energy or thermal conductivity was compared.", "properties": {"density": {"bar": "met", "least_change_taken_as_resolved": "10%"}, "Young's modulus": {"bar": "missed, with an error in a change of 20%, against a bar of 13% and 44% for predicting no change", "least_change_taken_as_resolved": "22%"}, "refractive index": {"bar": "missed, with an error in a change of 11%, against a bar of 3.5% and 22% for predicting no change", "least_change_taken_as_resolved": "13%"}, "mean bond length": {"bar": "missed, with an error in a change of 2.7% among films, against a bar of 2% and 22% for predicting no change", "least_change_taken_as_resolved": "4%"}, "mean coordination number": {"bar": "missed, with an error in a change of 13% (15% among films), against a bar of 10% and 69% for predicting no change", "least_change_taken_as_resolved": "17%"}}, "failed": {"Tauc gap, between like materials": "an error in a change of 29%, against a bar of 9% and 24% for predicting no change"}}, "atoms_in_the_cell": {"As": 18, "Se": 79}, "density_g_per_cm3": 4.371, "youngs_modulus_gpa": 12.551, "mean_coordination": 2.227, "mean_bond_length_angstrom": 2.393, "formation_energy_ev_per_atom": 0.028, "static_dielectric_constant": 10.963, "refractive_index": 2.793, "tauc_gap_ev": 1.456, "bulk_modulus_gpa": 12.96, "shear_modulus_gpa": 4.688, "electronic_dielectric_constant": 7.677, "hse06_gap_between_levels_at_gamma_ev": 1.226, "failures": [], "structure_from_the_learned_potential": {"cubic_cell_side_angstrom": 14.304, "positions_angstrom": {"As": [[9.946, 2.048, 2.928], [9.699, 3.507, 7.045], [5.379, 12.168, 5.291], [0.326, 0.411, 5.006], [12.814, 13.436, 9.666], [6.63, 7.6, 1.831], [9.667, 7.933, 5.3], [4.289, 12.053, 0.086], [5.238, 7.775, 8.575], [12.651, 11.647, 6.66], [4.869, 9.193, 3.983], [11.156, 13.383, 13.047], [2.435, 10.558, 7.37], [7.776, 0.194, 5.754], [1.212, 8.626, 14.119], [0.709, 1.694, 10.916], [12.678, 7.157, 1.197], [4.6, 2.608, 8.856]], "Se": [[2.64, 4.095, 2.731], [11.666, 6.273, 12.191], [10.897, 4.997, 8.537], [3.147, 11.41, 2.07], [6.399, 12.599, 1.138], [10.55, 5.716, 4.837], [12.853, 4.465, 7.403], [13.343, 9.336, 13.581], [8.138, 4.546, 0.416], [8.854, 8.434, 10.219], [14.162, 7.448, 9.542], [0.735, 6.926, 1.541], [9.629, 14.0, 2.451], [11.942, 4.923, 2.114], [0.388, 10.769, 11.403], [9.192, 12.977, 4.523], [5.731, 0.115, 4.507], [12.787, 5.971, 5.528], [5.884, 7.474, 5.394], [10.538, 10.662, 7.202], [2.572, 2.299, 7.553], [2.859, 4.328, 6.426], [3.203, 12.63, 6.428], [12.612, 1.374, 10.56], [4.782, 3.551, 13.63], [10.325, 9.04, 3.246], [1.631, 9.536, 5.286], [9.278, 10.731, 10.539], [7.179, 3.413, 10.76], [9.435, 1.54, 8.516], [11.978, 13.85, 7.427], [12.293, 12.053, 4.322], [10.132, 11.45, 14.057], [7.695, 0.868, 13.132], [0.705, 4.132, 10.8], [1.897, 7.374, 8.366], [0.72, 13.398, 8.697], [12.621, 8.51, 3.17], [1.628, 7.277, 6.045], [4.692, 8.094, 10.864], [13.523, 9.691, 9.666], [7.462, 4.446, 7.203], [5.459, 0.492, 8.132], [12.785, 3.704, 0.321], [8.117, 2.475, 4.319], [5.209, 10.357, 11.38], [6.573, 14.226, 10.113], [1.091, 10.741, 1.012], [4.876, 9.825, 13.679], [3.675, 5.396, 12.666], [7.625, 8.355, 8.228], [4.155, 4.072, 4.469], [4.643, 14.097, 11.404], [9.936, 1.033, 13.899], [0.464, 13.688, 13.752], [0.214, 12.59, 3.87], [6.402, 0.619, 0.746], [12.683, 13.696, 0.569], [8.292, 11.257, 12.595], [2.009, 12.221, 10.289], [11.477, 8.508, 6.769], [0.946, 1.634, 13.326], [9.996, 7.497, 13.433], [13.605, 1.978, 3.522], [11.254, 4.096, 12.858], [1.364, 4.994, 12.907], [7.465, 5.314, 9.395], [8.126, 6.211, 13.001], [2.447, 1.777, 2.11], [11.566, 2.115, 4.72], [2.575, 0.698, 4.152], [7.191, 6.291, 3.821], [4.773, 9.95, 7.648], [6.912, 9.802, 2.836], [4.254, 7.684, 2.184], [5.905, 4.519, 1.176], [3.82, 2.002, 11.086], [9.333, 2.478, 10.641], [7.077, 12.244, 6.923]]}}, "structure_relaxed_by_dft": {"cubic_cell_side_angstrom": 14.232, "positions_angstrom": {"As": [[9.785, 2.178, 2.678], [9.624, 3.481, 7.018], [5.378, 11.962, 5.311], [0.157, 0.772, 4.788], [12.706, 13.506, 9.604], [6.829, 7.511, 1.852], [9.631, 8.073, 5.293], [4.151, 11.978, 14.087], [5.16, 7.661, 8.419], [12.65, 11.677, 6.606], [4.848, 9.257, 3.768], [10.981, 13.194, 12.96], [2.335, 10.384, 7.327], [7.631, 0.322, 5.665], [1.635, 8.3, 0.269], [0.678, 1.65, 11.081], [13.08, 7.411, 1.777], [4.182, 2.328, 9.348]], "Se": [[3.343, 4.177, 3.198], [11.247, 6.494, 11.655], [10.803, 5.013, 8.48], [3.098, 11.421, 1.956], [6.245, 12.474, 0.939], [10.403, 5.826, 4.747], [12.734, 4.468, 7.305], [13.523, 8.114, 13.769], [8.218, 4.506, 0.119], [8.73, 8.408, 9.946], [13.966, 7.323, 9.577], [1.133, 6.816, 2.188], [9.514, 14.014, 2.393], [11.772, 5.363, 1.78], [0.125, 10.655, 11.404], [9.362, 13.246, 4.603], [5.706, 14.132, 4.281], [12.646, 6.015, 5.451], [5.645, 7.528, 5.318], [10.563, 10.694, 7.199], [2.289, 2.026, 7.806], [2.867, 4.099, 6.853], [3.111, 12.444, 6.387], [12.564, 1.555, 10.414], [4.795, 3.314, 13.814], [10.199, 9.263, 3.156], [1.907, 9.244, 5.212], [9.095, 10.72, 10.34], [6.97, 3.47, 10.679], [9.398, 1.551, 8.582], [11.984, 13.904, 7.307], [12.234, 12.065, 4.212], [9.814, 11.335, 13.942], [7.64, 0.91, 12.992], [0.91, 4.08, 10.779], [1.799, 7.27, 8.426], [0.747, 13.286, 8.801], [12.505, 9.484, 3.173], [1.59, 7.045, 6.104], [4.982, 7.764, 10.81], [13.171, 9.514, 9.717], [7.377, 4.383, 7.098], [5.402, 0.636, 8.14], [12.783, 4.178, 0.056], [7.993, 2.547, 4.183], [4.699, 10.106, 11.076], [6.762, 14.123, 9.872], [1.097, 10.522, 1.102], [4.657, 9.696, 13.463], [3.966, 5.166, 12.589], [7.543, 8.326, 7.946], [4.476, 3.71, 5.147], [4.937, 13.251, 11.057], [9.87, 0.976, 13.792], [0.408, 13.601, 13.718], [0.179, 12.839, 3.708], [6.313, 0.572, 0.652], [12.546, 13.446, 0.552], [8.048, 11.278, 12.358], [1.871, 11.822, 10.358], [11.512, 8.538, 6.686], [0.739, 1.687, 13.499], [9.769, 7.62, 13.161], [13.56, 2.344, 3.188], [11.239, 4.332, 12.491], [1.626, 5.027, 12.8], [7.342, 5.316, 9.278], [7.873, 6.331, 12.832], [2.83, 1.993, 2.255], [11.492, 2.451, 4.371], [2.536, 0.734, 4.161], [7.123, 6.279, 3.942], [4.667, 9.948, 7.866], [7.01, 9.748, 2.751], [4.421, 7.594, 1.985], [6.138, 4.381, 1.222], [3.844, 1.09, 11.43], [9.152, 2.58, 10.66], [7.046, 12.199, 6.908]]}}, "run_times": ["melt and quench on a learned NEP in LAMMPS, and an anneal on PET-MAD-S 1.6, 6 runs (97 to 104 atoms): 730 to 1,143 s each on 4 vCPUs (AMD EPYC, Intel Xeon).", "r²SCAN+rVV10 relaxation in VASP, 6 runs (97 to 104 atoms): 579 to 2,562 s each on 16 vCPUs (AMD EPYC, Intel Xeon).", "r²SCAN response to a field in VASP, with no result: 133 s on 16 vCPUs (AMD EPYC).", "r²SCAN+rVV10 elastic constants in VASP, 6 runs (97 to 104 atoms): 754 to 1,351 s each on 16 vCPUs (AMD EPYC, Intel Xeon).", "HSE06 levels in VASP, 4 runs (97 to 104 atoms): 149 to 448 s each on 16 vCPUs (AMD EPYC, Intel Xeon).", "r²SCAN optical spectrum in VASP, 4 runs (97 to 104 atoms): 390 to 677 s each on 16 vCPUs (AMD EPYC, Intel Xeon).", "r²SCAN response to a field in VASP, 3 runs (97 to 103 atoms): 2,154 to 2,893 s each on 16 vCPUs (AMD EPYC).", "r²SCAN+rVV10 force constants in VASP, 2 runs (97 to 103 atoms): 722 to 818 s each on 16 vCPUs (AMD EPYC)."]}